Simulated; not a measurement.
{"formula": "CsEuI2Cl", "space_group": "P4/mbm", "property": "effective masses", "method": {"name": "r²SCAN+rVV10 without spin–orbit coupling or phonons, as the bare bands' conductivity masses, averaged over each edge's carriers at 300 K", "program": "The DFT code and BoltzTraP2 26.3.1", "known_error": "We have no test on magnets or on bands as narrow as its holes', whose masses depend strongly on the functional, and whose real carriers often hop as small polarons."}, "notes": ["A carrier's mass is the harmonic mean over directions.", "The distance to the next band is the least at one k-point, among the states within 0.1 eV of the edge.", "Spin–orbit coupling on its heavy atoms can change the masses markedly.", "The moments are held in their order, which a real crystal may have lost at 300 K. Another order, even of nearly the same energy, can halve or double a heavy mass.", "Values are capped at 50 mₑ. A heavier mass is only rough, and the interpolation's noise can make it far too light.", "r²SCAN+rVV10 puts europium's filled 4f states too high, so the holes here may be theirs where a real crystal's aren't.", "The remaining notes are on the crystal's structure and ground state.", "r²SCAN can make the volume of a compound of divalent Eu 5% too small.", "r²SCAN puts europium's filled 4f states too high, so the real gap may be much wider than r²SCAN's.", "With spin–orbit coupling a gap in r²SCAN+rVV10 is usually too narrow, so it needn't be nearer the real one than the gap without.", "r²SCAN+rVV10 can choose the wrong magnetic order, or give one to a crystal that really has none."], "caution": "Some of these results are doubtful; see the notes after them.", "structure": {"cell": {"a": 8.977, "c": 5.534}, "sites": [["Cs", "2c", 0, 0.5, 0.5], ["Eu", "2a", 0, 0, 0], ["I", "4g", 0.235, 0.735, 0], ["Cl", "2b", 0, 0, 0.5]], "relaxed_in": "r²SCAN+rVV10", "starting_structure": "a calculated one, made by putting other elements into a structure from the Materials Project or the Crystallography Open Database and relaxing it with the learned potential PET-OMat"}, "values": {"electron_mass_mₑ": 0.56, "electron_masses_by_direction_mₑ": {"in the ab plane": 0.41, "along c": 2.2}, "electron_density_of_states_mass_mₑ": 0.7, "effective_density_of_conduction_states_at_300_K_per_cm3": 1.5e+19, "conduction_bottom_at": "Γ", "distance_to_the_next_conduction_band_of_its_spin_eV": 0.17, "hole_mass_mₑ": 15, "hole_masses_by_direction_mₑ": {"in the ab plane": "over 50", "along c": 5.0}, "hole_density_of_states_mass_mₑ": 14, "effective_density_of_valence_states_at_300_K_per_cm3": 1.3e+21, "valence_top_at": "M", "distance_to_the_next_valence_band_of_its_spin_eV": 0.02}, "ground_state": {"method": "r²SCAN+rVV10", "program": "dft", "energy_above_hull_meV_per_atom": 71, "magnetic_order": "antiferromagnetic", "kind_of_order_is_decided_in_this_method": false}, "notes_on_the_results": {"notes": ["The valence band comes within 0.02 eV of its top at Γ too.", "Holes, whose edge lies at M: 890 mₑ in the ab plane and 4.95 along c, with a harmonic mean of 14.7. Their band comes within 0.02 eV of that edge at Γ, where the gap counts as direct. Their density-of-states mass, with all bands and valleys, is 13.7 mₑ. At the edge's own wavevector, the next band of its spin lies 0.05 eV lower. Among the states within 0.1 eV of the edge, that vertical distance falls to about 0.02 eV.", "The gap of these bands, 1.14 eV, is well under HSE06's, 3.19, so their edges may be other states than the real ones, or have other shapes.", "The remaining notes are on the crystal's structure and ground state.", "The magnetic order is undecided, since the lowest states are too close to rank with confidence.", "The gap depends on the order: in r²SCAN+rVV10 and on the same k-points, another state, with a net moment of 7.0 μB per formula unit, has a gap that is 0.24 eV narrower."]}, "run_times": {"this_property": ["r²SCAN+rVV10 single point with band energies, 6 runs (10 atoms, 90 k-points, spin-polarised): from 15 s (bands at 26 k-points) to 66 s (bands at 320 k-points) on 16 vCPUs (Intel Xeon), summing to 3.8 min.", "BoltzTraP2, band interpolation and Boltzmann transport (10 atoms, 22 bands, 305 irreducible k-points): 12 s on 4 vCPUs (AMD EPYC).", "Together these used 61 vCPU-minutes."]}}